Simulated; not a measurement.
{"material": "Fm-3m LaMg₃(100) on Fm-3m ScS(100)", "family": "joints between two conductors", "design": {"substrate": "ScS", "film": "LaMg3", "fit": 1}, "method": "One abrupt interface between two stoichiometric slabs in vacuum, at 0 K, with the film strained to the substrate. Indices are on the axes of each space group's standard setting. Each crystal was relaxed beforehand in r²SCAN+rVV10 in VASP. The learned potential PET-MAD ranked its faces and endings, and with D3 chose the arrangement, and but for magnetic metals and some other magnets set the film's thinning and inner displacements and each slab's far face, which DFT holds as they are. r²SCAN+rVV10 in our DFT code (PAW, 480 eV, dipole correction) relaxed up to 6 Å on each side of the interface, and the same atoms of each slab alone, for up to three pairs of endings. The values are those of the pair with the highest work of separation less the cost of its two cuts, which is the potential's less what the bare slabs gain in DFT.", "check_against_measurements": {"summary": "The works were compared with published values for 30 pairs. The 6 pairs of solid elements, whose values rest on estimated surface energies, were 0.27 J/m² off (root mean square), but the 24 of a metal on a carbide, nitride or boride, mostly measured as liquid drops and then raised by 28% (the median by which the solid metals' calculated surface energies exceed their liquids' measured surface tensions), were 1.3 J/m² too high on average, and their differences hardly beat predicting none (1.15 against 1.26 J/m²). The work functions of 41 faces, nearly all of elements, were 0.31 eV off, and 0.11 eV too low on average. Works between other compounds, and the distance, are unchecked. About a fifth of the library was added after this comparison: most of its magnets, ordered alloys and semimetals, every crystal of over 24 atoms, and those with Pr, Nd or a noble gas.", "properties": {"work of separation": {"bar": "missed, with an error in a change of 1.18 J/m², against a bar of 0.45 and 1.44 for predicting no change", "least_change_taken_as_resolved": "1.45 J/m²"}, "contact potential": {"bar": "missed, with an error in a change of 0.41 eV, against a bar of 0.30 and 0.82 for predicting no change", "least_change_taken_as_resolved": "0.45 eV"}}}, "warnings": ["Nothing tests how far the two crystals would react in time, or whether this interface could be grown. Other faces, endings or oxygen contents can give very different values."], "substrate": {"formula": "ScS", "space_group": "Fm-3m", "lattice_lengths_A": [5.205, 5.205, 5.205], "face": "(100)", "cells_in_the_ending": 1, "outer_planes_before_relaxing": "ScS, ScS at 2.6 Å", "on_the_relaxed_bare_face": "each element's outermost atom lies at a depth of 0.0 Å for S and 0.4 Å for Sc", "bare_work_function_eV": 2.77}, "film": {"formula": "LaMg3", "space_group": "Fm-3m", "lattice_lengths_A": [7.47, 7.47, 7.47], "face": "(100)", "cells_in_the_ending": 1, "outer_planes_before_relaxing": "LaMg, Mg₂ at 1.9 Å", "on_the_relaxed_bare_face": "each element's outermost atom lies at a depth of 0.0 Å for La and 0.2 Å for Mg", "note": "The lattice lengths are the unstrained crystal's, and the bare levels the strained film's.", "bare_work_function_eV": 3.19}, "fit": "1 cell of LaMg₃(100) on 2 of ScS(100), with [01-1] along [001], in 27.1 Å² and 36 atoms; the film is strained by −1.5% and −1.5% in the plane and +1.7% along its normal", "values": {"work_of_separation_J_per_m2": 1.33, "shortest_distance_across_A": 2.71, "contact_potential_eV": 0.41}, "standard_errors": {"work_of_separation_J_per_m2": 0.1, "contact_potential_eV": 0.08, "shortest_distance_across_A": 0.1}, "definitions": {"work_of_separation_J_per_m2": "The energy to part the interface into two relaxed slabs, with the film still strained.", "shortest_distance_across_A": "The shortest distance between an atom of the substrate and one of the film.", "contact_potential_eV": "The film's work function less the substrate's, on the bare faces that join.", "standard_errors": "Rough allowances for tied endings, a field in a slab, charge in r²SCAN's bands or a semimetal's gap on the k-mesh. They aren't statistical, and leave out the method's own error."}, "search": ["the learned potential PET-MAD, with D3's dispersion, relaxed 32 placings of 2 pairs of endings, and has a work of separation of 1.25 J/m² for this one", "ScS ends, before relaxing and in one cell of its face, in ScS, ScS at 2.6 Å", "LaMg₃ ends, before relaxing and in one cell of its face, in LaMg, Mg₂ at 1.9 Å"], "other_endings": ["in the same DFT with LaMg₃ ending in Mg₂, LaMg at 1.9 Å, which ranks 0.20 J/m² behind: contact potential +0.57 eV and work of separation 1.13 J/m², with a bare work function of 3.35 eV for LaMg₃ and Mg–S nearest across (its joined cell's furthest atom, of Sc, moved 0.13 Å)", "another pair of endings ties with the first, in this ranking or in the potential's alone, so its values could have come first"], "bonding": "shortest distance across 2.71 Å (Mg–S, the film's atom first); contacts within 1.17 times their covalent radii and 0.7 Å of both atoms' shortest: Mg–S 3.7 per nm² at 2.71 Å, La–S 3.7 per nm² at 2.80 Å", "structure": {"cell_A": [[3.68, 3.68, 0.0], [-3.68, 3.68, 0.0], [0.0, 0.0, 40.32]], "symbols": "Sc S Sc S Sc S Sc S Sc S Sc S Sc S Sc S Sc S Sc S Mg Mg La Mg Mg Mg La Mg Mg Mg La Mg Mg Mg La Mg", "substrate_atoms": 20, "positions_from_the_learned_potential_A": [[-0.0, 7.36, 7.31], [-1.84, 5.52, 7.01], [-1.84, 5.52, 9.69], [-0.0, 7.36, 9.77], [0.0, 0.0, 12.32], [-1.84, 5.52, 12.32], [-1.84, 5.52, 14.92], [0.0, 0.0, 14.93], [-3.67, 3.68, 17.54], [1.84, 1.84, 17.46], [-0.0, 3.68, 7.31], [1.84, 5.52, 7.01], [1.84, 5.52, 9.69], [-0.0, 3.68, 9.77], [0.0, 3.68, 12.32], [1.84, 5.52, 12.32], [-1.84, 1.85, 14.9], [0.0, 3.69, 14.93], [0.0, 3.68, 17.54], [-1.84, 1.84, 17.46], [0.0, 3.68, 33.31], [-3.67, 3.69, 33.31], [-1.83, 1.85, 31.31], [-1.83, 5.52, 31.32], [-3.67, 3.68, 29.43], [0.01, 3.68, 29.43], [-1.83, 5.52, 27.58], [-1.83, 1.84, 27.58], [0.01, 3.68, 25.69], [-3.67, 3.68, 25.69], [-1.84, 1.84, 23.78], [-1.83, 5.52, 23.85], [-3.66, 3.69, 21.98], [-0.01, 3.68, 21.99], [1.85, 1.85, 20.26], [1.84, 5.52, 20.11]], "relaxed_positions_A": [[-0.0, 7.36, 7.31], [-1.84, 5.52, 7.01], [-1.84, 5.52, 9.69], [-0.0, 7.36, 9.77], [0.0, 0.0, 12.32], [-1.84, 5.52, 12.32], [-1.84, 5.52, 14.94], [0.0, 0.0, 14.92], [-3.68, 3.68, 17.5], [1.84, 1.84, 17.5], [-0.0, 3.68, 7.31], [1.84, 5.52, 7.01], [1.84, 5.52, 9.69], [-0.0, 3.68, 9.77], [0.0, 3.68, 12.32], [1.84, 5.52, 12.32], [-1.84, 1.84, 14.92], [0.0, 3.68, 14.92], [0.0, 3.68, 17.5], [-1.84, 1.84, 17.49], [0.0, 3.68, 33.53], [-3.67, 3.69, 33.53], [-1.83, 1.85, 31.53], [-1.83, 5.53, 31.54], [-3.68, 3.69, 29.65], [0.01, 3.69, 29.65], [-1.84, 5.52, 27.8], [-1.84, 1.84, 27.8], [0.0, 3.68, 25.9], [-3.68, 3.68, 25.9], [-1.84, 1.84, 23.97], [-1.84, 5.52, 24.03], [-3.68, 3.68, 22.12], [0.01, 3.68, 22.12], [1.84, 1.84, 20.3], [1.85, 5.52, 20.2]], "largest_force_eV_per_A": 0.014}, "run_times": ["structure search with the learned potential PET-MAD and D3 (36 atoms): 107 s on 16 vCPUs (AMD EPYC).", "r²SCAN+rVV10 relaxation of a slab in our DFT code, 5 runs (16 to 36 atoms): 19 to 82 s each on 16 vCPUs (AMD EPYC, Intel Xeon).", "r²SCAN+rVV10 single point of a slab in our DFT code, 5 runs (16 to 36 atoms): 7 to 52 s each on 16 vCPUs (AMD EPYC)."]}